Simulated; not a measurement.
{"formula": "BaCo2(P2O7)2", "space_group": "P-1", "property": "relaxed structure and formation energy", "method": {"name": "r²SCAN+U (U = 2.3 eV on Co)", "program": "dft", "known_error": "On oxides and halides with a U in our tests, it missed measured formation enthalpies by 0.03 eV per atom and volumes by 1% on average. Its competing phases and elements may have used one too. Put on one zero, their energies agreed within 0.13 meV per atom in nine of ten, but about one magnetic run in fifty ended in another state."}, "notes": ["A learned potential took the relaxation's first steps, and DFT finished it. No distortion of lower symmetry was looked for, except any that an order of spins or orbitals brings, so the crystal may be unstable against one.", "The hull is built from a list of measured and predicted phases of these elements, in the same method. Most of those were relaxed by a learned potential and then loosely by DFT, which in a few left the potential's cell as it was.", "The energies of the metals with a U, and of O₂, F₂ and Cl₂, each have a shift that is fitted to measured formation enthalpies.", "A label such as P1 counts that element's sites, in the structure's order.", "The formation energy is relative to bcc Ba, Co's fitted energy, black P (measured enthalpies usually start from red P or else from white P, which lies higher) and O₂'s fitted energy.", "Our list of phases has no other structure of this formula, so none was compared.", "Its gap is called direct or indirect in the zone of the magnetic cell, which is twice as large as the crystal's primitive cell and folds its bands.", "In our tests on oxides, the gap in r²SCAN with a U missed measured ones by 0.5 eV on average, and was about as often too wide as too narrow.", "r²SCAN+U can choose the wrong magnetic order, or give one to a crystal that really has none."], "caution": "Some of these results are doubtful; see the notes after them.", "structure": {"cell": {"a": 6.124, "b": 6.25, "c": 7.849, "alpha": 96.1, "beta": 102.14, "gamma": 105.28}, "sites": [["Ba", "1a", 0, 0, 0], ["Co", "2i", 0.379, 0.6907, 0.2278], ["P", "2i", 0.1824, 0.4655, 0.8083], ["P", "2i", 0.4841, 0.2468, 0.3349], ["O", "2i", 0.0659, 0.6843, 0.2652], ["O", "2i", 0.2141, 0.6436, 0.9671], ["O", "2i", 0.2565, 0.5991, 0.6564], ["O", "2i", 0.3113, 0.3624, 0.2421], ["O", "2i", 0.3369, 0.3107, 0.8478], ["O", "2i", 0.4361, 0.0222, 0.2176], ["O", "2i", 0.475, 0.232, 0.5234]], "relaxed_in": "r²SCAN+U (U = 2.3 eV on Co)", "before_relaxation": {"source": "a guess, made by putting other elements into another crystal's structure, and relaxing or resizing it with learned potentials", "space_group": "P-1", "cell": {"a": 6.094, "b": 6.168, "c": 7.843, "alpha": 96.52, "beta": 101.5, "gamma": 105.01}, "sites": [["Ba", "1a", 0, 0, 0], ["Co", "2i", 0.3698, 0.6792, 0.2309], ["P", "2i", 0.1871, 0.4683, 0.8092], ["P", "2i", 0.4806, 0.2391, 0.3349], ["O", "2i", 0.0652, 0.6701, 0.2657], ["O", "2i", 0.2246, 0.6324, 0.9807], ["O", "2i", 0.2586, 0.6262, 0.669], ["O", "2i", 0.3157, 0.3582, 0.2324], ["O", "2i", 0.3318, 0.3015, 0.8226], ["O", "2i", 0.4174, 0.0043, 0.22], ["O", "2i", 0.473, 0.2411, 0.5244]]}}, "values": {"formation_energy_eV_per_atom": -2.327, "energy_above_hull_meV_per_atom": 13, "band_gap_eV": 1.61, "gap_is_direct": true, "least_direct_gap_eV": 1.61, "density_g_per_cm3": 3.59, "volume_Å3_per_atom": 13.29, "magnetic_order": "antiferromagnetic", "kind_of_order_is_decided_in_this_method": false, "net_moment_μB_per_formula_unit": 0.0, "dimensions_of_bonding": 3, "is_polar": false, "nearest_neighbours_Å": {"P–O": 1.5, "Co–O": 1.92, "Ba–O": 2.77}, "neighbours": {"Ba": "10 O at 2.77 to 3.05 Å", "Co": "6 O at 1.92 to 2.03 Å [CoO₆ octahedron, angles 84 to 96°]", "P1 and P2": "4 O at 1.50 to 1.61 Å", "O1, O2, O4, O5 and O6": "1 P at 1.51 to 1.54 Å, 1 Co at 1.95 to 2.03 Å (P–O–Co 126 to 141°) and 1 Ba at 2.77 to 3.05 Å", "O3": "2 P at 1.60 and 1.61 Å (125° apart)", "O7": "1 P at 1.50 Å and 1 Co at 1.92 Å (P–O–Co 150°)"}, "shortest_distances_of_other_pairs_Å": {"Ba–P": 3.4, "Ba–Co": 3.7}, "lowest_mixture_of_other_formulas": [{"formula": "BaCoP2O7", "space_group": "P-1", "share_of_atoms": 0.524, "formation_energy_eV_per_atom": -2.643, "structure_is_from": "the Materials Project"}, {"formula": "CoP2O6", "space_group": "C2/c", "share_of_atoms": 0.429, "formation_energy_eV_per_atom": -2.231, "structure_is_from": "the Materials Project"}, {"formula": "O2", "share_of_atoms": 0.048}], "energy_above_that_mixture_meV_per_atom": 13}, "notes_on_the_results": {"notes": ["Through its 10 O, Ba shares faces with 2 Co, edges with 4 P, and corners with 4 Co and 2 P. Through its 6 O, Co shares a face with 1 Ba, and corners with 2 Ba and 6 P. Through its 4 O, P1 shares an edge with 1 Ba, and corners with 1 Ba, 3 Co and 1 P (P–O–P 125°). Through its 4 O, P2 shares an edge with 1 Ba, and corners with 3 Co and 1 P (P–O–P 125°).", "Occupations of the d shells' natural orbitals, out of 1 for each spin, with U = 2.3 eV on Co: Co, majority 1.00 × 3, 0.99 × 2 and minority 1.00, 0.30, 0.26, 0.14, 0.11.", "The electrons with a U may settle in several states, and this is the lowest that a search found in this cell."]}, "run_times": {"relaxation_and_ground_state": ["The learned potential PET-OMat, first guess at the structure, which DFT may not use (21 atoms): 11 s on 4 vCPUs (AMD EPYC).", "r²SCAN+U single point, 28 runs: from 12 s (21 atoms, 40 k-points, spin-polarised) to 82 s (42 atoms, 75 k-points, spin-polarised) on 16 vCPUs (AMD EPYC), summing to 9.2 min.", "r²SCAN+U single point (21 atoms, 45 k-points, light settings): 14 s on 4 vCPUs (AMD EPYC).", "r²SCAN+U search for the lowest filling of the orbitals (21 atoms, 12 k-points, spin-polarised, light settings): 3.2 min on 4 vCPUs (AMD EPYC).", "r²SCAN+U search for the lowest filling of the orbitals (42 atoms, 6 k-points, spin-polarised, light settings): 41 s on 16 vCPUs (AMD EPYC).", "r²SCAN+U relaxation, 2 runs (21 atoms): 15 s (45 k-points, 7 steps) and 40 s (40 k-points, spin-polarised, 10 steps) on 16 vCPUs (AMD EPYC).", "r²SCAN+U single point with band energies, 2 runs (42 atoms, 75 k-points, spin-polarised): 93 s (bands at 62 k-points) and 2.2 min (bands at 108 k-points) on 16 vCPUs (AMD EPYC).", "Together these used 4.1 vCPU-hours."]}}